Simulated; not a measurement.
{"formula": "Fe2SiP", "space_group": "Pmc2_1", "property": "a calculation that gave no result", "of": {"calculation": "magnetocrystalline anisotropy", "settings": {"functional": "r2SCAN", "self-consistent": false}}, "method": {"name": "magnetocrystalline anisotropy, for the crystal as relaxed in r²SCAN", "program": "dft"}, "notes": ["The remaining notes are on the crystal's structure and ground state.", "r²SCAN puts the magnetic metals Cr, Fe and Co too low in energy beside many of their compounds, so one that has been made can seem unstable, most of all where that element is among its competing phases.", "r²SCAN can give a metal moments that are too large, or that the real one lacks, and can choose the wrong order."], "structure": {"cell": {"a": 3.092, "b": 5.769, "c": 5.225}, "sites": [["Fe", "2a", 0, 0.053, 0], ["Fe", "2b", 0.5, 0.4363, 0.01], ["Si", "2a", 0, 0.3225, 0.3242], ["P", "2b", 0.5, 0.1849, 0.6882]], "relaxed_in": "r²SCAN", "starting_structure": "a calculated one from the Materials Project"}, "ground_state": {"method": "r²SCAN", "program": "dft", "energy_above_hull_meV_per_atom": 55, "magnetic_order": "antiferromagnetic"}, "notes_on_the_results": {"notes": ["The anisotropy is not settled, since the spins' response to spin–orbit coupling comes out unstable. An unstable response may be the method's fault, or the calculated collinear order may be no minimum."]}, "run_times": {"this_calculation": ["r²SCAN single point with force-theorem magnetic anisotropy, stopped by an error, 3 runs (16 atoms, 216 k-points, spin-polarised): 62 s to 4.3 min each on 16 vCPUs, summing to 8.5 min."]}}